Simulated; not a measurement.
{"formula": "Ho2Ni2Sn", "space_group": "P4/mbm", "property": "orbital make-up of the electronic states", "method": {"name": "r²SCAN, with Löwdin's projections of the states", "program": "our DFT code", "known_error": "In our tests on 61 crystals, our DFT code and VASP agreed within 0.05 eV on a centre and 1 point on a share nine times in ten, but another choice of orbitals often changes a share by 10 to 60% of itself, and typically moves a centre by 0.1 eV, or by 0.3 for an early metal's d and 0.7 for a metal's p."}, "notes": ["Our DFT code projects the states on free atoms' orbitals, made orthogonal by Löwdin's method, and our own script averages over energy, so counts and shares are approximate.", "A shell's centre is the mean energy of the middle 80% of its filled states, over all its element's atoms, and its marks are the means around their 10% and 90% points. Its count includes its share of the bonds, so a formally empty shell has one too.", "Energies are from the Fermi level, and states are counted down to −12 eV, or −17 for Ho 5d, Sn 5s and Sn 5p. A shell may have gaps between its marks, so its centre is a mean and needn't be a level. Weight in a distant band can pull a mark far out, and the centre too.", "Densities of states are of both spins, and are converged to about 5%, except beside narrow peaks and in dips. Those at the Fermi level are averaged over about 0.1 eV, so beside a steep edge they take in its tail.", "The rest of the states lies in shells that aren't named, such as most elements' outer s, or in no orbital, as between the atoms. Most metals' empty p shells aren't projected on, so their neighbours' counts and shares take in part of that weight.", "The d shell of Ho is wide enough to take in part of the neighbours' states, so its weight in the filled states and at the Fermi level can be too high.", "These states are calculated without spin–orbit coupling, which would split Sn 5p.", "The remaining notes are on the crystal's structure and ground state.", "A real form can lie above another if it is made at high pressure or temperature. DFT can also misrank two forms, as r²SCAN puts rutile above anatase, and hcp Co above bcc.", "Ho is calculated as trivalent, with its 4f electrons held in the core, so their moment and levels are left out. Its PAW file is pslibrary's, regenerated with an added f projector that was set by agreement with VASP.", "The ground state's values with spin–orbit coupling are our DFT code's without it, plus the changes that VASP finds in r²SCAN, since our DFT code can't add it with our PAW files that hold 4f electrons in the core."], "values": {"filled_shells": {"Ho 5d": {"electrons_per_atom": 2.3, "centre_eV": -2.42, "lower_mark_eV": -5.3, "upper_mark_eV": -0.5}, "Ni 3d": {"electrons_per_atom": 8.9, "centre_eV": -1.79, "lower_mark_eV": -2.7, "upper_mark_eV": -0.9}, "Sn 5s": {"electrons_per_atom": 1.3, "centre_eV": -7.89, "lower_mark_eV": -8.9, "upper_mark_eV": -4.3}, "Sn 5p": {"electrons_per_atom": 3.0, "centre_eV": -2.85, "lower_mark_eV": -4.9, "upper_mark_eV": -0.6}}, "states_at_the_fermi_level_per_eV_per_atom": 0.54, "mean_states_per_eV_per_atom_in_ranges_from_the_fermi_level": {"−1.5 to 0 eV": 1.26, "−0.3 to 0 eV": 0.54, "0 to 0.3 eV": 0.64, "0 to 1.5 eV": 0.5}, "shares_at_the_fermi_level_percent": {"Ho 5d": 42, "Ni 3d": 27, "Sn 5p": 14, "Sn 5s": 1, "the rest": 16}, "states_at_the_fermi_level_per_eV_per_atom_of_its_element": {"Ho 5d": 0.57, "Ni 3d": 0.37, "Sn 5s": 0.027, "Sn 5p": 0.37}}, "structure": {"cell": {"a": 7.281, "c": 3.624}, "sites": [["Ho", "4g", 0.1742, 0.6742, 0], ["Ni", "4h", 0.38, 0.88, 0.5], ["Sn", "2b", 0, 0, 0.5]], "relaxed_in": "r²SCAN", "starting_structure": "a calculated one from the Materials Project"}, "ground_state": {"method": "r²SCAN", "program": "our DFT code", "energy_above_hull_meV_per_atom": 20, "magnetic_order_without_4f_moments": "none"}, "notes_on_the_results": {"notes": ["Within 1.5 eV of the Fermi level the density of states, per eV and atom and averaged over about 0.1 eV, is highest (2.94) at −1.35 eV. It stays above half of that from −1.58 to −1.07 eV, which reaches beyond those 1.5 eV. Within 1.5 eV of the Fermi level it is lowest (0.33) at +1.20 eV.", "The remaining notes are on the crystal's structure and ground state.", "The crystal lies 20 meV per atom above another structure of this formula, one built by analogy with a form of Ho₂Ni₂Pb, in space group Cmmm."]}, "run_times": {"this_property": ["Our DFT code, r²SCAN single point with density of states (10 atoms, 250 k-points, 1,458-point k-mesh for the density of states): 22 s on 16 vCPUs (AMD EPYC)."]}}